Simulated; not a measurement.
{"film": "amorphous In–Ga–Zn oxide (In:Ga:Zn = 2:1:1)", "defect": "an oxygen vacancy", "method": "Plane-wave PAW DFT in VASP 6.6.1, with the potentials In_d, Ga_d_GW, Zn, O and H, at 450 eV, in a periodic amorphous cell of about 72 metal atoms, made self-consistent at the one k-point (¼, ¼, ¼). Each run begins with a rough one in PBEsol, which in a charged cell gives a BRMIX warning, as it starts from neutral atoms. Every run is a single point at a structure that r²SCAN relaxed in our DFT code, in a cell that a learned potential had quenched. A defect's structure is a minimum from a search about one site. It needn't be the lowest there, nor its charge the stable one. The cell has one defect for about 100 O, and a uniform background cancels any charge. Its O are matched to the perfect film's by the least movement, which also names any vacant site, and a distance from the defect is from the nearest of that site and its H. The O K edge is the absorption of X-rays by one O's 1s electron, in the dipole approximation, as the mean of three polarisations. The cell is made self-consistent, without spin, with a whole 1s electron or half of one taken from that O and from the cell, in the meta-GGA r²SCAN or LAK. With that density held, the empty levels are found at four special k-points. A line's energy is its level, plus the cost in total energy of the whole hole in the same functional, plus one constant for each method, which puts crystalline ZnO's highest peak at 537.6 eV, the median of seven published spectra, which span 1.1 eV. Lines are Gaussians, 1 eV wide at half height, and there are no vibrations or excitations of a second electron. Everything is for 528 to 548 eV. The edge is where the cross-section first reaches 0.25 Mb, the mean energy is weighted by it, and a peak is a maximum that stands out by 3% of the highest. An initial-state shift is the depth of r²SCAN's 1s level with no hole, less the mean in the perfect cell. For that, the levels of the half of the atoms that lie furthest from the defect are aligned with the perfect cell's. The O is the hydroxyl's, or at a vacancy the one within 4 Å whose level the vacancy changes most, up or down. It's compared with the O at the same site of the perfect film. A film's spectrum would be the mean over all its O. The initial-state shifts aren't corrected for the charged defect's periodic images or background. In, Ga and Zn count as bonded to O within 2.65, 2.35 and 2.5 Å, and to H within 2.45, 2.2 and 2.25, and H to O within 1.3.", "film's_making": "The film is modelled by 8 cubic, periodic and stoichiometric cells of 171 atoms, with no surface and no hydrogen of their own. A learned potential cooled each from a melt, at 10 K/ps from 1,900 to 700 K, at no pressure. r²SCAN relaxed the cells to zero pressure, though a cube keeps a shear stress of about 1 GPa, and aged them: it put a vacancy (neutral, and +2) or a proton at each O, or a hydride beside each metal atom, relaxed, undid that and relaxed again, and kept any form that was over 0.04 eV lower with no O–O or metal–metal bond. A wider search can still find lower ones. A sputtered or ALD film isn't made so, and its structure may differ.", "known_errors": "At three sites in r²SCAN with a whole hole, a 3×3×3 mesh in place of the four k-points changed the cross-section by 1% on average, and moved the edge and peaks by at most 0.1 eV, though a faint peak can come or go. No larger cell was tried, and no second code has repeated a spectrum.", "lab_check": "Six measured peaks of crystalline β-Ga₂O₃, In₂O₃ and Mg(OH)₂ were compared with our nearest ones. On the scale that we had fixed beforehand, from the highest peaks of ZnO and MgO, r²SCAN's with a whole hole were 1.0 eV off on average, or 30% of the peaks' spacing, which misses our bar of 15%. That matched different peaks of MgO, so after seeing the spectra we set the scale here on ZnO alone. On it the miss is 0.5 eV (15%) with a whole hole in either functional, which is no fresh test. Half a hole does as well on the oxides, but gives no separate first peak in the hydroxide. The heights weren't checked, and we found no measured spectrum of a film like these or of a defect.", "series": "O K edges: oxygen vacancies in amorphous In–Ga–Zn oxide (In:Ga:Zn = 2:1:1)", "cell": {"name": "cell 1, site 85", "atoms_with_no_defect": "In36 Ga18 Zn18 O99", "side_Å": 13.07, "film's_density_g/cm³": 6.1}, "charge": "+2", "metals_about_the_vacant_site_in_the_perfect_film": "In4", "atoms_within_4_Å_of_the_defect_or_described_below,_by_their_numbers_in_this_cell,_xyz_in_Å": "the vacant site: 0.00 0.00 0.00; In 27: 1.54 -1.29 0.72; O 116: -1.98 0.09 -1.01; O 85: 1.89 -0.78 -1.34; In 24: -1.87 -1.69 0.14; In 15: -1.87 1.84 0.08; In 19: 0.80 1.04 -2.31; O 72: -0.12 -2.58 0.85; O 113: -0.39 2.37 -1.33; O 121: -0.65 2.11 1.72; O 139: -1.90 -0.68 2.01; O 92: 3.13 0.18 0.73; O 96: 1.24 -0.93 2.89; O 86: 0.13 -0.48 -3.47; Zn 71: -0.65 -1.18 3.38; Ga 50: 3.65 0.51 -1.06; O 108: 2.69 1.89 -1.99; Ga 52: -1.84 1.68 3.07; O 114: -2.20 -3.04 -1.35", "O": "atom 85", "is": "the most changed O within 4 Å", "neighbours_(and_how_many_O_each_metal_has)": "In at 2.13 Å (5 O), In at 2.16 Å (5 O), Ga at 2.20 Å (5 O), In at 2.33 Å (5 O)", "from_the_defect_Å": 2.44, "in_the_perfect_film": "In at 2.05 Å (5 O), Ga at 2.07 Å (5 O), In at 2.24 Å (6 O), In at 2.31 Å (5 O)", "moved_from_there_Å": 0.41, "initial-state_shift_in_r²SCAN_eV": 0.51, "of_which_the_change_from_the_perfect_film_eV": 0.55, "absorption_in_the_perfect_film": {"cross-section_in_Mb_at_every_0.5_eV_from_528_eV": {"r²SCAN, whole hole": "0.00 0.00 0.00 0.00 0.01 0.04 0.12 0.29 0.49 0.67 0.86 1.10 1.17 0.86 0.54 0.48 0.50 0.47 0.44 0.47 0.49 0.50 0.54 0.64 0.80 0.92 0.85 0.65 0.52 0.46 0.43 0.37 0.31 0.27 0.25 0.27 0.34 0.41 0.39 0.35 0.37", "r²SCAN, half a hole": "0.00 0.00 0.00 0.01 0.02 0.07 0.16 0.30 0.49 0.66 0.88 1.23 1.31 0.93 0.70 0.65 0.59 0.54 0.54 0.56 0.55 0.57 0.62 0.71 0.90 1.07 1.06 0.88 0.70 0.60 0.53 0.44 0.36 0.30 0.30 0.35 0.43 0.43 0.40 0.41 0.43", "LAK, whole hole": "0.00 0.00 0.00 0.00 0.02 0.07 0.17 0.34 0.50 0.65 0.85 1.09 1.12 0.78 0.50 0.46 0.49 0.44 0.41 0.44 0.45 0.47 0.52 0.62 0.75 0.87 0.84 0.67 0.53 0.46 0.43 0.38 0.30 0.26 0.24 0.27 0.35 0.40 0.37 0.34 0.36"}, "peaks_in_eV_(and_Mb)": {"r²SCAN, whole hole": "533.8 (1.19), 540.6 (0.93), 546.6 (0.41)", "r²SCAN, half a hole": "533.8 (1.35), 540.7 (1.09), 546.3 (0.44)", "LAK, whole hole": "533.8 (1.16), 540.6 (0.88), 546.5 (0.40)"}, "edge_eV": {"r²SCAN, whole hole": 531.4, "r²SCAN, half a hole": 531.32, "LAK, whole hole": 531.24}, "mean_energy_eV": {"r²SCAN, whole hole": 538.51, "r²SCAN, half a hole": 538.64, "LAK, whole hole": 538.47}}, "absorption_with_the_defect": {"cross-section_in_Mb_at_every_0.5_eV_from_528_eV": {"r²SCAN, whole hole": "0.00 0.00 0.00 0.00 0.01 0.05 0.18 0.56 0.96 1.01 0.93 0.85 0.79 0.71 0.56 0.47 0.49 0.51 0.46 0.42 0.43 0.45 0.50 0.58 0.68 0.70 0.62 0.54 0.49 0.47 0.44 0.41 0.38 0.37 0.34 0.31 0.32 0.34 0.34 0.34 0.39", "r²SCAN, half a hole": "0.00 0.00 0.00 0.00 0.03 0.10 0.28 0.58 0.89 1.07 1.09 1.07 1.00 0.81 0.65 0.64 0.67 0.61 0.54 0.52 0.50 0.52 0.56 0.67 0.84 0.87 0.74 0.63 0.58 0.56 0.53 0.50 0.47 0.43 0.38 0.37 0.39 0.38 0.36 0.39 0.46", "LAK, whole hole": "0.00 0.00 0.00 0.00 0.03 0.09 0.27 0.72 0.99 0.91 0.84 0.79 0.75 0.67 0.53 0.46 0.49 0.50 0.43 0.39 0.40 0.43 0.47 0.55 0.65 0.68 0.61 0.53 0.48 0.45 0.44 0.41 0.38 0.36 0.34 0.31 0.31 0.34 0.34 0.34 0.40"}, "peaks_in_eV_(and_Mb)": {"r²SCAN, whole hole": "532.3 (1.02), 536.3 (0.52), 540.3 (0.70)", "r²SCAN, half a hole": "532.8 (1.09), 535.9 (0.67), 540.3 (0.88)", "LAK, whole hole": "532.0 (0.99), 536.3 (0.50), 540.3 (0.68)"}, "edge_eV": {"r²SCAN, whole hole": 531.13, "r²SCAN, half a hole": 530.94, "LAK, whole hole": 530.96}, "mean_energy_eV": {"r²SCAN, whole hole": 538.23, "r²SCAN, half a hole": 538.24, "LAK, whole hole": 538.17}}, "change_from_the_perfect_film_eV": {"edge": {"r²SCAN, whole hole": -0.27, "r²SCAN, half a hole": -0.38, "LAK, whole hole": -0.28}, "mean energy": {"r²SCAN, whole hole": -0.28, "r²SCAN, half a hole": -0.4, "LAK, whole hole": -0.3}}, "run_times": ["r²SCAN ground state, with core levels and field gradients, in VASP, 2 runs (170 to 171 atoms): 657 to 736 s each on 16 vCPUs (AMD EPYC).", "r²SCAN single point with a core hole, and its absorption at that density, in VASP, 2 runs (170 to 171 atoms): 1,373 to 1,739 s each on 16 vCPUs (AMD EPYC, Intel Xeon).", "r²SCAN single point with half a core hole, and its absorption at that density, in VASP, 2 runs (170 to 171 atoms): 1,940 to 2,102 s each on 16 vCPUs (Intel Xeon).", "LAK single point with a core hole, and its absorption at that density, in VASP, 2 runs (170 to 171 atoms): 1,786 to 2,511 s each on 16 vCPUs (AMD EPYC).", "LAK ground state, with core levels and field gradients, in VASP, 2 runs (170 to 171 atoms): 1,037 to 1,118 s each on 16 vCPUs (AMD EPYC, Intel Xeon)."]}